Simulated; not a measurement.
{"title": "The residual resistivity of W (bcc) with Sb on sites of W, 3.0 for each 100 of all its sites", "composition, at.%": {"W": 97.0, "Sb": 3.0}, "the perfect crystal": "W (bcc), Im-3m (229)", "series": ["The residual resistivity of W (bcc) with Sb on sites of W", "The residual resistivity of W (bcc) with defects, about 3 for each 100 of all the crystal's sites", "The residual resistivity of metals with Sb on sites of the host, about 3 for each 100 of all the crystal's sites"], "method": "The Kubo–Greenwood formula, summed by our own script on the levels and velocities of plane-wave PAW DFT in VASP 6.6.1, in r²SCAN, PBEsol and LDA, all on structures that PBEsol relaxed at 400 eV on 2×2×2 k-points. Each method has one self-consistent run on each cell, on 8 other inequivalent k-points, at 400 eV, with a Gaussian smearing of 0.1 eV and the PBE PAW datasets Sb and W. The runs have no spin, and no moments were tried. A periodic cell conducts perfectly by itself, so each one's conductivity, as a mean over directions, was summed with an added scattering rate η of 0.1 to 0.5 eV (a Lorentzian's half width), and fitted to 1/(ρ + aη) + cη. The result is the cells' mean ρ, and the extrapolation is our own. The atoms are at rest, so it leaves out phonons, as well as grain boundaries, surfaces, spin–orbit coupling and localisation beyond the cell.", "structures found by": "Three supercells of different shapes each had 200 W sites. In each, 6 random W atoms were replaced by Sb. Each cell was shaken and relaxed on the learned potential PET-MAD, and PBEsol then relaxed its atoms and its cell. The disorder is frozen in, and wasn't annealed. We didn't calculate whether the crystal would hold so much, or would hold it in this form, so a real film may instead have other defects, clusters or a second phase.", "our tests": "We compared about 680 of our results with about 3 defects for each 100 sites, in PBEsol, with the dilute limit by another method and program, which they needn't match exactly. In hosts with ample carriers, about 530 defects with no spin gave a median of 0.99 times that limit, with four fifths between 0.78 and 1.22 times, and all between 0.3 and 2.5. Another 70 weak scatterers, whose limit is under 5 µΩ·cm, gave 0.8 to 2.3 times, and 34 that were run with spin 0.2 to 1.9. In semimetals and other hosts with few carriers, 46 gave 0.1 to 3.3 times. That leaves out the cases that we call unresolved and ten whose guests lay in another place, and no larger amount was compared. The functionals share these errors, so their spread is no bound on them.", "lab check": "This method narrowly passed its lab check on crystals. r²SCAN (or PBEsol, for three with moments) was off by a factor of 1.32 on average, where our limit for passing is 1.35, against the measured residual resistivities of 21 crystals with 2 to 26% of vacancies or solutes. It gave 0.6 to 1.3 times the measured value, but 3.5 times for one nitride whose perfect crystal is unstable. It put in the right order all ten pairs that differ only in amount, and whose measured values differ by over 20%. None had interstitials or exchanged atoms, and none was of NiAl, TiN, Ru, Mo, Rh or Ir.", "doubts": ["Spin–orbit coupling, which these values lack, raised the resistivity of a lone defect of their sort by 51% in our other runs."], "results": {"r²SCAN": {"the residual resistivity, in µΩ·cm": 28.1, "the same from each cell alone, µΩ·cm": [33.2, 25.0, 26.3], "the same from η of 0.2 to 0.6 eV, µΩ·cm": 31.5, "the same for the perfect crystal, which should give zero, µΩ·cm": 0.1, "states at the Fermi level, per eV and atom": 0.38, "the perfect crystal's states there": 0.4}, "PBEsol": {"the residual resistivity, in µΩ·cm": 26.3, "the same from each cell alone, µΩ·cm": [31.0, 24.7, 23.1], "the same from η of 0.2 to 0.6 eV, µΩ·cm": 29.4, "the same for the perfect crystal, which should give zero, µΩ·cm": 0.1, "states at the Fermi level, per eV and atom": 0.44, "the perfect crystal's states there": 0.44}, "LDA": {"the residual resistivity, in µΩ·cm": 25.1, "the same from each cell alone, µΩ·cm": [29.3, 24.0, 21.9], "the same from η of 0.2 to 0.6 eV, µΩ·cm": 28.0, "the same for the perfect crystal, which should give zero, µΩ·cm": 0.1, "states at the Fermi level, per eV and atom": 0.45, "the perfect crystal's states there": 0.45}}, "the methods' range, as % of their mean": 11, "the resistivity over the number of defects for each 100 of all the sites, µΩ·cm": {"r²SCAN": 9.4, "PBEsol": 8.8, "LDA": 8.4}, "each element's rough share of the states at the Fermi level within the atoms' spheres, in r²SCAN, %": {"W": 99, "Sb": 1}, "the relaxed cells, in PBEsol": {"density, g/cm³": 19.3, "the perfect crystal's density, g/cm³": 19.7, "swelling over the perfect crystal with as many sites, % by volume (unsure by 0.5 points or more)": 0.8, "the largest principal strain of any cell against the perfect crystal, at equal volumes, % (unsure by up to 2 points)": 0.1, "rms move of the atoms from their sites, Å": 0.03, "shortest and typical distance from an atom of the first element to the nearest of the second, Å": {"Sb–Sb": [2.96, 5.35], "Sb–W": [2.71, 2.77], "W–W": [2.62, 2.71]}}, "the first cell": {"vectors, Å": [[-3.146, -6.301, -12.612], [3.146, -12.609, 6.309], [-14.194, -1.58, 4.742]], "atoms, Å": [["Sb", -7.88, -11.03, -4.72], ["Sb", -9.46, -15.76, 0.01], ["Sb", -4.73, -11.03, 1.58], ["Sb", -12.63, -6.32, 3.16], ["Sb", -9.53, -3.22, 3.23], ["Sb", -7.82, -1.51, 1.52], ["W", -9.49, -18.87, -3.13], ["W", -7.87, -17.31, -4.74], ["W", -6.3, -15.75, -6.3], ["W", -6.27, -18.87, -3.12], ["W", -4.71, -17.32, -4.72], ["W", -3.15, -15.76, -6.3], ["W", -1.58, -14.18, -7.88], ["W", -1.57, -17.34, -4.72], ["W", -14.19, -14.19, -4.7], ["W", -12.62, -12.62, -6.27], ["W", -14.2, -17.34, -1.56], ["W", -12.62, -15.76, -3.15], ["W", -11.04, -14.19, -4.73], ["W", -9.49, -12.64, -6.33], ["W", -7.87, -11.03, -7.88], ["W", -6.3, -9.45, -9.46], ["W", -4.73, -7.88, -11.03], ["W", -12.62, -18.92, 0.02], ["W", -11.07, -17.36, -1.6], ["W", -9.47, -15.77, -3.15], ["W", -7.88, -14.2, -4.72], ["W", -6.27, -12.64, -6.33], ["W", -4.72, -11.03, -7.88], ["W", -3.15, -9.45, -9.44], ["W", -7.85, -17.36, -1.6], ["W", -6.3, -15.76, -3.15], ["W", -4.72, -14.19, -4.73], ["W", -3.14, -12.61, -6.3], ["W", -1.57, -11.03, -7.89], ["W", -4.72, -17.33, -1.57], ["W", -3.15, -15.75, -3.15], ["W", -1.57, -14.18, -4.72], ["W", -0.01, -15.76, -3.15], ["W", -15.78, -9.46, -6.27], ["W", -14.23, -7.86, -7.83], ["W", -14.19, -11.03, -4.7], ["W", -12.63, -9.45, -6.27], ["W", -11.01, -7.87, -7.83], ["W", -14.2, -14.19, -1.56], ["W", -12.63, -12.61, -3.13], ["W", -11.05, -11.04, -4.7], ["W", -9.49, -9.42, -6.32], ["W", -7.87, -7.87, -7.88], ["W", -6.29, -6.3, -9.45], ["W", -12.63, -15.77, 0.02], ["W", -11.07, -14.16, -1.6], ["W", -9.5, -12.64, -3.12], ["W", -6.27, -9.42, -6.34], ["W", -4.73, -7.88, -7.88], ["W", -3.14, -6.3, -9.46], ["W", -11.08, -17.37, 1.62], ["W", -7.85, -14.16, -1.6], ["W", -6.27, -12.64, -3.12], ["W", -4.72, -11.03, -4.72], ["W", -3.15, -9.46, -6.3], ["W", -1.58, -7.88, -7.87], ["W", -7.85, -17.37, 1.62], ["W", -6.3, -15.77, 0.0], ["W", -4.72, -14.19, -1.58], ["W", -3.14, -12.61, -3.15], ["W", -1.58, -11.03, -4.73], ["W", -3.15, -15.77, 0.01], ["W", -1.58, -14.19, -1.57], ["W", -0.01, -12.61, -3.15], ["W", 0.0, -15.76, 0.01], ["W", -14.19, -7.89, -4.71], ["W", -12.62, -6.31, -6.28], ["W", -14.19, -11.04, -1.56], ["W", -12.63, -9.46, -3.15], ["W", -11.04, -7.88, -4.71], ["W", -9.46, -6.3, -6.3], ["W", -12.63, -12.6, 0.02], ["W", -11.05, -11.03, -1.56], ["W", -9.49, -9.42, -3.11], ["W", -7.88, -7.87, -4.72], ["W", -6.31, -6.3, -6.3], ["W", -4.72, -4.73, -7.88], ["W", -12.63, -15.76, 3.18], ["W", -11.08, -14.15, 1.62], ["W", -9.47, -12.61, 0.02], ["W", -7.89, -11.03, -1.57], ["W", -6.27, -9.42, -3.12], ["W", -4.72, -7.87, -4.73], ["W", -3.16, -6.31, -6.3], ["W", -9.47, -15.76, 3.17], ["W", -7.86, -14.16, 1.62], ["W", -6.34, -12.64, -0.02], ["W", -4.72, -11.03, -1.57], ["W", -3.14, -9.45, -3.15], ["W", -1.58, -7.88, -4.72], ["W", -6.31, -15.77, 3.16], ["W", -4.72, -14.19, 1.58], ["W", -3.12, -12.64, -0.03], ["W", -1.57, -11.03, -1.58], ["W", 0.0, -9.46, -3.15], ["W", -1.57, -14.19, 1.58], ["W", 0.01, -12.61, 0.0], ["W", 1.57, -14.18, 1.58], ["W", -15.77, -6.31, -3.14], ["W", -14.19, -7.89, -1.58], ["W", -12.62, -6.31, -3.13], ["W", -12.62, -9.46, 0.01], ["W", -11.04, -7.88, -1.57], ["W", -9.46, -6.3, -3.15], ["W", -7.87, -4.73, -4.73], ["W", -12.62, -12.6, 3.17], ["W", -11.04, -11.04, 1.59], ["W", -9.47, -9.47, 0.01], ["W", -7.89, -7.88, -1.56], ["W", -6.31, -6.3, -3.14], ["W", -4.72, -4.73, -4.72], ["W", -11.04, -14.19, 4.75], ["W", -9.48, -12.61, 3.17], ["W", -7.89, -11.03, 1.58], ["W", -6.35, -9.42, -0.02], ["W", -4.73, -7.87, -1.58], ["W", -3.16, -6.31, -3.15], ["W", -1.58, -4.73, -4.74], ["W", -9.48, -15.76, 6.3], ["W", -7.89, -14.18, 4.74], ["W", -6.34, -12.64, 3.18], ["W", -3.12, -9.42, -0.03], ["W", -1.58, -7.89, -1.58], ["W", -4.73, -14.18, 4.72], ["W", -3.12, -12.64, 3.18], ["W", -1.57, -11.03, 1.58], ["W", 0.0, -9.46, 0.0], ["W", -1.57, -14.18, 4.72], ["W", 0.01, -12.61, 3.15], ["W", 1.57, -11.04, 1.58], ["W", -14.19, -4.73, -1.57], ["W", -14.23, -7.92, 1.55], ["W", -12.62, -6.3, 0.0], ["W", -11.03, -4.73, -1.58], ["W", -12.63, -9.47, 3.17], ["W", -11.01, -7.92, 1.55], ["W", -9.46, -6.32, -0.01], ["W", -7.88, -4.74, -1.58], ["W", -6.3, -3.16, -3.16], ["W", -11.04, -11.05, 4.74], ["W", -9.48, -9.46, 3.16], ["W", -7.88, -7.88, 1.59], ["W", -6.31, -6.3, 0.0], ["W", -4.72, -4.73, -1.58], ["W", -3.16, -3.15, -3.15], ["W", -11.05, -14.18, 7.89], ["W", -9.48, -12.61, 6.32], ["W", -7.89, -11.03, 4.74], ["W", -6.35, -9.43, 3.2], ["W", -4.73, -7.87, 1.58], ["W", -3.16, -6.3, 0.01], ["W", -1.59, -4.73, -1.58], ["W", -7.94, -14.16, 7.87], ["W", -6.34, -12.57, 6.28], ["W", -4.73, -11.02, 4.73], ["W", -3.12, -9.42, 3.19], ["W", -1.57, -7.87, 1.58], ["W", -0.04, -6.34, 0.04], ["W", -3.1, -12.55, 6.27], ["W", -1.56, -11.02, 4.73], ["W", 0.01, -9.46, 3.15], ["W", 0.01, -12.6, 6.3], ["W", 1.57, -11.03, 4.73], ["W", -14.24, -4.7, 1.55], ["W", -11.05, -4.74, 1.52], ["W", -9.48, -3.18, -0.05], ["W", -12.62, -9.47, 6.33], ["W", -11.01, -7.93, 4.78], ["W", -9.46, -6.33, 3.17], ["W", -7.86, -4.77, 1.56], ["W", -6.27, -3.18, -0.04], ["W", -11.04, -11.04, 7.9], ["W", -9.47, -9.47, 6.32], ["W", -7.88, -7.9, 4.75], ["W", -6.32, -6.31, 3.15], ["W", -4.72, -4.74, 1.59], ["W", -3.15, -3.15, 0.01], ["W", -1.58, -1.57, -1.58], ["W", -9.48, -12.62, 9.48], ["W", -7.89, -11.03, 7.89], ["W", -6.32, -9.45, 6.32], ["W", -4.73, -7.87, 4.73], ["W", -3.16, -6.3, 3.15], ["W", -1.58, -4.73, 1.58], ["W", -0.05, -3.12, 0.04], ["W", -1.58, -7.88, 4.73], ["W", -0.01, -6.31, 3.17], ["W", -12.64, -3.15, 3.17], ["W", -12.64, -6.32, 6.34], ["W", -11.07, -4.76, 4.84], ["W", -7.86, -4.78, 4.78], ["W", -6.26, -3.17, 3.17], ["W", -4.7, -1.57, 1.57], ["W", -0.01, -18.9, -6.3]]}, "run_times": ["relaxations with the learned potential PET-MAD, and not DFT, 4 runs (200 atoms): 15 to 24 s each on 4 vCPUs (AMD EPYC, Intel Xeon).", "PBEsol relaxation, in VASP, 4 runs (200 atoms): 775 to 1,956 s each on 32 vCPUs (AMD EPYC, Intel Xeon).", "r²SCAN single point with optical matrix elements, in VASP, 6 runs (200 atoms): 1,981 to 2,675 s each on 32 vCPUs (AMD EPYC, Intel Xeon).", "PBEsol single point with optical matrix elements, in VASP, 6 runs (200 atoms): 1,462 to 2,333 s each on 32 vCPUs (AMD EPYC, Intel Xeon).", "LDA single point with optical matrix elements, in VASP, 6 runs (200 atoms): 1,051 to 2,213 s each on 32 vCPUs (AMD EPYC, Intel Xeon)."]}